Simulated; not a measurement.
{"formula": "CaLa2In3", "space_group": "P-3m1", "property": "Bader charges", "method": {"name": "r²SCAN, with Bader's analysis of the density", "program": "our DFT code", "known_error": "In our tests on over 100 crystals, our DFT code's and VASP's mean charges of an element differed by 0.01 e in the median, and by about 0.3 e at most, in perchlorates, where our DFT code's match a calculation with all the electrons."}, "notes": ["Sites are numbered by element in the order of the structure's list, and are given only where an element's atoms differ by 0.05 e or more.", "A Bader charge is not an oxidation state: in a salt it's usually smaller, and in an alloy it also counts how the atoms share the space.", "Our own script averages the atoms' charges, and gives any maximum of the density on a bond between two like atoms of a non-metal or metalloid to those atoms.", "Electrons between the atoms, as in an electride, count as an atom's unless the density has a maximum there."], "values": {"mean_charges_e": {"Ca": 1.32, "La": 1.2, "In": -1.24}, "charges_of_unlike_sites_e": {"In1": -1.27, "In2": -1.17, "In3": -1.28}, "mean_basin_volumes_Å3": {"Ca": 15.7, "La": 26.5, "In": 37.6}}, "structure": {"cell": {"a": 5.54, "c": 13.655}, "sites": [["Ca", "2d", "1/3", "2/3", 0.1673], ["La", "1a", 0, 0, 0], ["La", "1b", 0, 0, 0.5], ["La", "2d", "1/3", "2/3", 0.6752], ["In", "2c", 0, 0, 0.2485], ["In", "2d", "1/3", "2/3", 0.4172], ["In", "2d", "1/3", "2/3", 0.9189]], "relaxed_in": "r²SCAN", "starting_structure": "a calculated one from the Alexandria database"}, "ground_state": {"method": "r²SCAN", "program": "our DFT code", "energy_above_hull_meV_per_atom": 11, "magnetic_order": "none"}, "run_times": {"this_property": ["Our DFT code, r²SCAN single point with Bader charges (12 atoms, 243 k-points): 18 s on 4 vCPUs (AMD EPYC)."]}}